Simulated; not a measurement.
{"formula": "NaPaNpSe4", "space_group": "Imma", "property": "orbital make-up of the electronic states", "method": {"name": "r²SCAN+rVV10, with Löwdin's projections of the states", "program": "our DFT code", "known_error": "In our tests on 61 crystals, our DFT code and VASP agreed within 0.05 eV on a centre and 1 point on a share nine times in ten, but another choice of orbitals often changes a share by 10 to 60% of itself, and typically moves a centre by 0.1 eV, or by 0.3 for an early metal's d and 0.7 for a metal's p."}, "notes": ["Our DFT code projects the states on free atoms' orbitals, made orthogonal by Löwdin's method, and our own script averages over energy, so counts and shares are approximate.", "A shell's centre is the mean energy of the middle 80% of its filled states, over all its element's atoms, and its marks are the means around their 10% and 90% points. Its count includes its share of the bonds, so a formally empty shell has one too.", "In reality the 5f states of Pa and Np are much changed by spin–orbit coupling and by correlation, which are left out, so their figures are only a rough guide.", "The shares of the highest filled and the lowest empty state are means over any states that are degenerate with them. Those within 0.3 eV can differ, since a flatter band nearby can outweigh that state.", "The rest of the states lies in shells that aren't named, such as most elements' outer s, or in no orbital, as between the atoms. Most metals' empty p shells aren't projected on, so their neighbours' counts and shares take in part of that weight.", "The d shells of Pa and Np are wide enough to take in part of the neighbours' states, so their weight in the filled states can be too high.", "These states are calculated without spin–orbit coupling, which would split Se 4p.", "The remaining notes are on the crystal's structure and ground state.", "Few compounds of Pa have been made, so a missing competing phase is likelier than usual.", "A partly filled 5f shell has several states in r²SCAN, and a calculation can end in one that is up to 0.1 eV per atom above the lowest, with another gap and another ranking of the magnetic orders.", "The ground state's moments on protactinium and neptunium are the spins alone, without the orbital moments that spin–orbit coupling brings. The real moments on protactinium and neptunium, and their order, may be quite different, or they may vanish.", "r²SCAN puts the filled 5f levels of protactinium and neptunium too high and the empty ones too low, so the real gap may be much wider than r²SCAN's.", "The ground state's two gaps alone don't show whether spin–orbit coupling has inverted the bands.", "With spin–orbit coupling a gap in r²SCAN+rVV10 is usually too narrow, unless the bands are inverted, so it needn't be nearer the real one than the gap without.", "r²SCAN+rVV10 can choose the wrong magnetic order, or give one to a crystal that really has none."], "values": {"filled_shells": {"Pa 6d": {"electrons_per_atom": 2.3, "centre_eV": null, "lower_mark_eV": null, "upper_mark_eV": -2.7}, "Pa 5f": {"electrons_per_atom": 1.8, "centre_eV": -1.04, "lower_mark_eV": -3.0, "upper_mark_eV": 0.0}, "Np 6d": {"electrons_per_atom": 1.8, "centre_eV": null, "lower_mark_eV": null, "upper_mark_eV": -2.5}, "Np 5f": {"electrons_per_atom": 4.2, "centre_eV": -0.85, "lower_mark_eV": -2.0, "upper_mark_eV": -0.6}, "Se 4p": {"electrons_per_atom": 4.6, "centre_eV": -3.08, "lower_mark_eV": -4.2, "upper_mark_eV": -2.2}}, "shares_within_0.3_eV_of_the_valence_band_top_percent": {"Pa 5f": 89, "Np 5f": 8, "Se 4p": 2, "Np 6d": 1}, "shares_within_0.3_eV_of_the_conduction_band_bottom_percent": {"Pa 5f": 67, "Np 6d": 12, "Pa 6d": 12, "Np 5f": 3, "Se 4p": 2, "the rest": 2}, "shares_of_the_highest_filled_state_percent": {"Pa 5f": 98, "Np 5f": 1, "Se 4p": 1}, "shares_of_the_lowest_empty_state_percent": {"Pa 6d": 50, "Np 6d": 43, "Se 4p": 4, "the rest": 2}, "other_spins_edge_below_the_valence_band_top_eV": 1.9, "other_spins_edge_above_the_conduction_band_bottom_eV": 0.46, "top_and_bottom_have_opposite_spins": false}, "structure": {"cell": {"a": 8.574, "b": 8.599, "c": 12.079}, "sites": [["Na", "4e", 0, 0.25, 0.6217], ["Pa", "4c", 0.25, 0.25, 0.25], ["Np", "4a", 0, 0, 0], ["Se", "8h", 0, 0.0249, 0.2439], ["Se", "8i", 0.2312, 0.25, 0.0145]], "relaxed_in": "r²SCAN+rVV10", "starting_structure": "a calculated one from the Alexandria database"}, "ground_state": {"method": "r²SCAN+rVV10", "program": "our DFT code", "energy_above_hull_meV_per_atom": 79, "magnetic_order": "ferromagnetic"}, "notes_on_the_results": {"notes": ["Part of Pa 6d lies far down, among the s bands, which pull its lower mark down to −13.2 eV, and can pull its centre too, which comes out at −4.72 eV, so neither is given as a value.", "Part of Np 6d lies far down, among the s bands, which pull its lower mark down to −13.0 eV, and can pull its centre too, which comes out at −4.43 eV, so neither is given as a value.", "Energies are from the valence-band top, and states are counted down to −12 eV, or −17 for Pa 6d, Np 6d and Se 4p. A shell may have gaps between its marks, so its centre is a mean and needn't be a level. Weight in a distant band can pull a mark far out, and the centre too."]}, "run_times": {"this_property": ["Our DFT code, r²SCAN+rVV10 single point with density of states (14 atoms, 5×5×5 k-mesh, 9×9×9 k-mesh for the density of states, spin-polarised): 5.1 min on 16 vCPUs (Intel Xeon)."]}}